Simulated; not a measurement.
{"material": "amorphous Si₃₉N₃₆C₂₅ at 3.017 g/cm³", "family": "covalent amorphous films", "design": {"base": "Si", "second": "C", "second_percent": 25, "third": "N", "third_percent": 36, "fourth": null, "fourth_percent": 0, "packing": 102}, "nominal_atomic_percent": {"C": 25.0, "N": 36.0, "Si": 39.0}, "method": "Learned potentials (NEPs) cooled 6 melts of about 100 atoms (starting temperature 4200 to 5200 K) at 10 to 42 K/ps, at the design's density. Of several coolings of each, the amorphous one of lowest energy was annealed by the learned potential PET-MAD. The amorphous ones were 6 from NEP89. r²SCAN+rVV10 then relaxed each glass's atoms at 0 K. Springs hindered gas molecules from forming while it was hot, and where there is Si they also hinder any O from bonding to C or H. The density is an input. So fast a quench leaves far more dangling bonds than a real film has, and the composition may really crystallise or unmix. VASP then calculated the cells in r²SCAN+rVV10 at one k-point, without spin. A cell counts as relaxed if no force is over 0.15 eV/Å. A learned potential proposes how the ions follow a strain or a field, and directions in which it slides are pinned. That can leave one cell's modulus a fifth too high. The moduli are Voigt's averages, an upper bound. Neighbours are counted within 0.4 Å of the sum of their covalent radii but not across four-membered rings, and their means are over the atoms other than hydrogen. The mean bond length averages each kind of bond's median, and leaves out bonds to hydrogen. The formation energy is from the elements' crystals and molecules, whose runs had their own cutoff and k-meshes, with no correction. The electrons' responses are plain r²SCAN's. The spectrum is of independent electrons on a finer mesh, with the empty bands raised by HSE06's shift. The index is at 633 nm, from ε∞ in a finite field, with that spectrum's dispersion. A defect's absorption can pull a cell's index below √ε∞.", "check_against_measurements": {"summary": "Against measurements on deposited films, at their measured densities, this method's mean error, and its root-mean-square error in a change, were: Young's modulus 15% high and 31% (9 cases, and 4 with no value); index 31% high and 76% (10 cases, and 7 with no value); dielectric constant κ 4% low and 23% (13 cases, and 1 with no value). Over amorphous materials of all sorts, they were 1% high and 2% for 50 bond lengths, and 1% high and 13% for 53 coordination numbers. The index did no better than predicting no change. No formation energy or thermal conductivity was compared.", "properties": {"Young's modulus": {"bar": "missed, with an error in a change of 31%, against a bar of 22% and 143% for predicting no change", "least_change_taken_as_resolved": "37%"}, "dielectric constant κ": {"bar": "missed, with an error in a change of 23%, against a bar of 15% and 40% for predicting no change", "least_change_taken_as_resolved": "27%"}, "mean bond length": {"bar": "missed, with an error in a change of 2.7% among films, against a bar of 2% and 22% for predicting no change", "least_change_taken_as_resolved": "4%"}, "mean coordination number": {"bar": "missed, with an error in a change of 13% (15% among films), against a bar of 10% and 69% for predicting no change", "least_change_taken_as_resolved": "17%"}}, "failed": {"refractive index": "an error in a change of 76%, against a bar of 3.5% and 18% for predicting no change"}}, "caution": "Some of these results are doubtful; see the notes after them.", "density_g_per_cm3": {"mean": 3.017, "standard_error": 0.0, "cells": 6}, "youngs_modulus_gpa": {"mean": 288.745, "standard_error": 3.648, "cells": 6}, "refractive_index": {"mean": 2.348, "standard_error": 0.038, "cells": 4}, "static_dielectric_constant": {"mean": 10.852, "standard_error": 0.448, "cells": 3}, "mean_coordination": {"mean": 3.53, "standard_error": 0.014, "cells": 6}, "mean_bond_length_angstrom": {"mean": 1.755, "standard_error": 0.003, "cells": 6}, "formation_energy_ev_per_atom": {"mean": -0.463, "standard_error": 0.013, "cells": 6}, "pressure_gpa": {"mean": 1.021, "standard_error": 0.899, "cells": 6}, "reuss_lower_bound_on_youngs_modulus_gpa": 281.049, "neighbours": {"C": {"C": {"number": 1.4, "median_distance_angstrom": 1.44}, "N": {"number": 0.087, "median_distance_angstrom": 1.44}, "Si": {"number": 1.853, "median_distance_angstrom": 1.871}}, "N": {"C": {"number": 0.06, "median_distance_angstrom": 1.44}, "Si": {"number": 3.0, "median_distance_angstrom": 1.749}}, "Si": {"C": {"number": 1.188, "median_distance_angstrom": 1.871}, "N": {"number": 2.769, "median_distance_angstrom": 1.749}, "Si": {"number": 0.128, "median_distance_angstrom": 2.388}}}, "notes_on_the_results": {"remarks": ["Cell 4 gave no ions' response. The learned potential, which proposes the ions' moves, kept sliding into other minima.", "Cell 3's response to a field is kept, but is doubtful. Its gap in r²SCAN is under 0.25 eV on the spectrum's finer mesh, and defect levels often inflate such a cell's ε∞, which here is 6.3.", "Where a cell's gap on that mesh is over 0.25 eV, ε∞ is 6.5, 5.2, 6.8.", "HSE06's highest filled and lowest empty levels at Γ, which may be a defect's, lie 1.37, 1.89, 0.68, 1.16 eV apart in the cells. It puts the six levels on each side of the gap 0.70 eV further apart, on average, than r²SCAN does.", "The cells' own indices are 2.264, 2.398, 2.339, 2.420.", "These cells' mean spectrum absorbs at the index's wavelength (α is about 50,000 cm⁻¹), so that figure is the real part."]}, "run_times": ["melt and quenches on learned NEPs in LAMMPS, and an anneal on PET-MAD-S 1.6, 6 runs (100 atoms): 4,977 to 6,386 s each on 4 vCPUs (AMD EPYC).", "r²SCAN+rVV10 relaxation in VASP, 6 runs (100 atoms): 270 to 1,235 s each on 16 vCPUs (AMD EPYC).", "r²SCAN response to a field in VASP, 4 runs (100 atoms): 714 to 2,100 s each on 16 vCPUs (AMD EPYC, Intel Xeon).", "r²SCAN+rVV10 force constants in VASP, 3 runs (100 atoms): 500 to 852 s each on 16 vCPUs (AMD EPYC).", "r²SCAN+rVV10 elastic constants in VASP, 6 runs (100 atoms): 729 to 1,078 s each on 16 vCPUs (AMD EPYC).", "HSE06 levels in VASP, 4 runs (100 atoms): 91 to 131 s each on 16 vCPUs (AMD EPYC).", "r²SCAN optical spectrum in VASP, 4 runs (100 atoms): 258 to 510 s each on 16 vCPUs (AMD EPYC).", "r²SCAN+rVV10 force constants in VASP, with no result: 370 s on 16 vCPUs (AMD EPYC)."]}